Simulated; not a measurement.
{"formula": "NaBa3NbO6", "space_group": "R-3c", "property": "relaxed structure and formation energy", "method": {"name": "r²SCAN", "program": "dft", "known_error": "On oxides and halides in our tests, it missed measured formation enthalpies by 0.07 eV per atom and volumes by 1% on average. Its competing phases and elements may have used any of our builds. Put on one zero, their energies agreed within 0.13 meV per atom in nine of ten, but about one magnetic run in fifty ended in another state."}, "notes": ["A learned potential took the relaxation's first steps, and DFT finished it. No distortion of lower symmetry was looked for, except any that an order of spins or orbitals brings, so the crystal may be unstable against one.", "The hull is built from a list of measured and predicted phases of these elements, in the same method. Most of those were relaxed by a learned potential and then loosely by DFT, which in a few left the potential's cell as it was.", "In our tests the cohesive energies of 22 transition metals missed by 0.4 eV per atom on average, and a compound carries its elements' errors in proportion.", "The formation energy is relative to bcc Na, bcc Ba, bcc Nb and O₂ molecules.", "Our list of phases has no other structure of this formula, so none was compared.", "In a wide-gap oxide of Ti, V, Nb, Ta, Mo or W, the gap in r²SCAN is typically 0 to 15% below the measured edge of absorption, by our tests."], "structure": {"cell": {"a": 10.29, "c": 11.934}, "sites": [["Na", "6a", 0, 0, 0.25], ["Ba", "18e", 0.3525, 0, 0.25], ["Nb", "6b", 0, 0, 0], ["O", "36f", 0.0204, 0.1688, 0.4019]], "relaxed_in": "r²SCAN", "before_relaxation": {"source": "a calculated one from the Materials Project", "space_group": "R-3c", "cell": {"a": 10.41, "c": 12.123}, "sites": [["Na", "6a", 0, 0, 0.25], ["Ba", "18e", 0.3523, 0, 0.25], ["Nb", "6b", 0, 0, 0], ["O", "36f", 0.0208, 0.1697, 0.4018]]}}, "values": {"formation_energy_eV_per_atom": -2.918, "energy_above_hull_meV_per_atom": 0, "cohesive_energy_eV_per_atom": 5.71, "band_gap_eV": 3.63, "gap_is_direct": true, "least_direct_gap_eV": 3.63, "density_g_per_cm3": 5.68, "volume_Å3_per_atom": 16.58, "magnetic_order": "none", "dimensions_of_bonding": 3, "is_polar": false, "nearest_neighbours_Å": {"Nb–O": 2.02, "Na–O": 2.45, "Ba–O": 2.7}, "neighbours": {"Na": "6 O at 2.45 Å [distorted NaO₆ trigonal prism]", "Ba": "8 O at 2.70 to 2.99 Å", "Nb": "6 O at 2.02 Å [NbO₆ octahedron]", "O": "1 Nb at 2.02 Å, 1 Na at 2.45 Å and 4 Ba at 2.70 to 2.99 Å"}, "shortest_distances_of_other_pairs_Å": {"Na–Nb": 2.98, "Ba–Nb": 3.48, "Na–Ba": 3.63, "Ba–Ba": 3.88}, "lowest_mixture_of_other_formulas": [{"formula": "Ba6Nb2O11", "space_group": "P1", "share_of_atoms": 0.576, "formation_energy_eV_per_atom": -3.081, "structure_is_by_analogy": true}, {"formula": "Na3NbO4", "space_group": "C2/m", "share_of_atoms": 0.242, "formation_energy_eV_per_atom": -2.438, "structure_is_from": "the Materials Project"}, {"formula": "BaO", "space_group": "Fm-3m", "share_of_atoms": 0.182, "formation_energy_eV_per_atom": -2.759, "structure_is_from": "the Materials Project"}], "energy_above_that_mixture_meV_per_atom": -51}, "notes_on_the_results": {"notes": ["Through its 6 O, Na shares faces with 2 Nb, edges with 9 Ba, and corners with 6 Ba. Through its 8 O, Ba shares faces with 4 Ba and 2 Nb, edges with 3 Na and 4 Ba, and corners with 2 Na, 4 Ba and 2 Nb. Through its 6 O, Nb shares faces with 2 Na and 6 Ba, and corners with 6 Ba.", "The relaxed crystal is itself among the listed phases, one from the Materials Project, and the Materials Project or the COD lists a sample in its space group.", "No moments survive from a start with parallel spins.", "The band gap is direct, at the zone-boundary point k = (0.5, 0.5, 0). Here k is in the reciprocal axes of the conventional cell."]}, "run_times": {"relaxation_and_ground_state": ["The learned potential PET-MAD, first guess at the structure, which DFT may not use (22 atoms): 10 s on 4 vCPUs (AMD EPYC).", "r²SCAN single point, 2 runs (22 atoms): 19 s (32 k-points, spin-polarised) and 19 s (112 k-points) on 4 vCPUs (AMD EPYC).", "r²SCAN relaxation (22 atoms, 32 k-points, 5 steps): 7 s on 16 vCPUs (AMD EPYC).", "r²SCAN single point with band energies, 2 runs (22 atoms, 32 k-points): 8 s (bands at 29 k-points) and 12 s (bands at 42 k-points) on 16 vCPUs (AMD EPYC).", "r²SCAN single point with band energies (22 atoms, 32 k-points, bands at 15 k-points): 16 s on 4 vCPUs (AMD EPYC).", "Together these used 11 vCPU-minutes."]}}